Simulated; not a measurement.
{"material": "amorphous La₀.₈Nb₀.₂O₁.₇ on monolayer WS₂", "family": "amorphous insulators on monolayer channels", "design": {"channel": "WS2", "host": "La", "guest": "Nb", "share": 0.2, "nitrogen": 0}, "what": "one periodic stack of amorphous La₀.₈Nb₀.₂O₁.₇ and monolayer WS₂, with two interfaces", "formula": "La32Nb8W12H8O72S24", "method": "A stack is periodic, with one perfect trigonal prismatic sheet of 12 formula units between the two faces of a film of the insulator. The film was melted and quenched alone by the learned potential PET-MAD, with every mass set to 25 u, and four hydrogens on each face, which extra anions balance (two H₂O in an oxide). Restraints kept it within 21 Å, the anions apart, and each hydrogen on an anion near its face. That potential, with D3's dispersion, laid the sheet on the film and set the stack's height. Then r²SCAN+rVV10 relaxed its atoms for up to about eight steps at Γ, and r²SCAN at one other k-point lined up the sheet and the film's middle by the potentials at their atoms. The insulator's edges are medians over 6 cells of the glass alone, which PET-MAD quenched and r²SCAN relaxed. They are from PBE0 with 1/ε∞ of exact exchange, in one snapshot of PET-MAD's zero-point and 300 K vibrations. The sheet is cut from the 2H crystal, as r²SCAN+rVV10 relaxes that. Its edges are the free sheet's in HSE06, each moved as spin–orbit coupling moves r²SCAN's. The code is our DFT code, but for the crystal, the spin–orbit shifts and the glass's ε∞, which are VASP's.", "check_against_measurements": {"summary": "This method failed its check, against 20 barriers for holes by photoemission on MoS₂ and WS₂ of one or more layers. A change of insulator was 1.31 eV off (root mean square), where 0.5 was allowed and predicting no change gives 1.28. The values were 1.0 eV off, and the worst, one each of TiO₂ and ZnO, 2.5 eV. Three changes of channel on silica were 0.95 eV off, against 0.57. Six conduction edges by internal photoemission were from 0.4 eV too low to 1.4 eV too high. These figures are from before hydrogen was tethered to the anions in the melt. The channel's gap, which the barrier for electrons subtracts, is unchecked, as are the density, the permittivity and the bonds.", "properties": {}}, "caveats": ["The barriers rest on the dipoles of the film's faces, which the potential and the assumed amount of hydrogen set, and the standard errors leave that out. The potential feels no long-range field, and nothing keeps a film unpolarised. So a stack's barriers are for the film's middle, between faces whose own can differ by 2 eV. An insulator that is grown on a sheet may meet it quite differently, and its screening of the sheet's gap isn't included.", "A stack has a gap if r²SCAN gives it over 0.3 eV at its one k-point. The others are averaged in, and the mean is unsound if they are the majority.", "By our own rule, a cell is partly crystallised if its cations' strongest Bragg peak is over half a perfect crystal's. Glassy ones have 0.15 to 0.4 of it, and some lie between.", "The hybrid's gaps of these glasses can miss those of real films by about 2 eV either way. Silica's is 9.9 eV against a measured 8.9 (Afanas'ev and Stesmans, 2000).", "The quick quench leaves defects in some films, such as molecules of water, or silicon with under four anions."], "this_stack": {"electron_barrier_ev": 2.617, "hole_barrier_ev": 0.72, "r2scan_gap_at_one_k_point_ev": 1.703}, "mean_of_all_stacks": {"electron_barrier_ev": 3.035, "hole_barrier_ev": 0.305, "percent_with_a_gap": 100.0}, "partly_crystallised": false, "strongest_bragg_peak_of_the_cations": 0.269, "closest_pair_across_without_hydrogen": {"atoms": "S–O", "angstrom": 2.77}, "hydrogens_on_no_anion": 0, "oxygens_with_two_or_more_hydrogens": 0, "quench_ps": 15.9, "structure_from_learned_potential": {"lattice_angstrom": [[10.97, 0.0, 0.0], [-5.485, 9.5, 0.0], [0.0, 0.0, 25.356]], "sites_fractional": [["W", 0.2086, 0.6718, 0.0534], ["S", 0.8722, 0.3369, 0.992], ["S", 0.8738, 0.34, 0.1153], ["W", 0.3729, 0.0048, 0.054], ["S", 0.0418, 0.6721, 0.9913], ["S", 0.0425, 0.6733, 0.1131], ["W", 0.2065, 0.1718, 0.0532], ["S", 0.8726, 0.8386, 0.9915], ["S", 0.8757, 0.8378, 0.1141], ["W", 0.3742, 0.5059, 0.0541], ["S", 0.0396, 0.1721, 0.9915], ["S", 0.0413, 0.1737, 0.1146], ["W", 0.5405, 0.8383, 0.0549], ["S", 0.2083, 0.5054, 0.9917], ["S", 0.207, 0.5055, 0.1153], ["W", 0.5396, 0.3376, 0.0537], ["S", 0.2083, 0.0063, 0.9912], ["S", 0.2047, 0.0043, 0.1151], ["W", 0.7074, 0.6724, 0.054], ["S", 0.374, 0.34, 0.992], ["S", 0.3732, 0.3382, 0.1155], ["W", 0.8747, 0.006, 0.0536], ["S", 0.5421, 0.6732, 0.9936], ["S", 0.541, 0.6717, 0.1163], ["W", 0.7065, 0.1724, 0.0543], ["S", 0.375, 0.8383, 0.9926], ["S", 0.373, 0.8385, 0.1159], ["W", 0.8748, 0.5047, 0.0531], ["S", 0.5396, 0.1705, 0.9926], ["S", 0.5394, 0.1723, 0.1157], ["W", 0.0413, 0.8394, 0.0523], ["S", 0.7078, 0.5065, 0.993], ["S", 0.708, 0.5049, 0.1142], ["W", 0.0401, 0.3392, 0.0533], ["S", 0.7069, 0.0047, 0.9934], ["S", 0.7081, 0.0065, 0.116], ["La", 0.7645, 0.0206, 0.2814], ["O", 0.4861, 0.7125, 0.4019], ["O", 0.6278, 0.7895, 0.3012], ["La", 0.9142, 0.5533, 0.637], ["La", 0.3734, 0.3206, 0.2646], ["O", 0.7226, 0.0697, 0.374], ["O", 0.4131, 0.7607, 0.7884], ["O", 0.9466, 0.5242, 0.538], ["O", 0.3136, 0.792, 0.6888], ["O", 0.6607, 0.598, 0.817], ["O", 0.1466, 0.8129, 0.5184], ["La", 0.2669, 0.4726, 0.5955], ["O", 0.8973, 0.6465, 0.2171], ["La", 0.4057, 0.7283, 0.3149], ["O", 0.1889, 0.8233, 0.2963], ["O", 0.0993, 0.6111, 0.7799], ["La", 0.245, 0.5514, 0.7348], ["La", 0.9314, 0.9656, 0.7502], ["La", 0.0794, 0.7092, 0.3799], ["O", 0.2463, 0.889, 0.8495], ["O", 0.4044, 0.4749, 0.7614], ["La", 0.292, 0.4866, 0.4284], ["O", 0.8443, 0.8953, 0.4389], ["La", 0.5503, 0.8976, 0.7106], ["La", 0.7416, 0.4283, 0.4758], ["O", 0.1965, 0.4348, 0.8362], ["La", 0.6539, 0.7341, 0.5871], ["La", 0.0153, 0.8723, 0.2515], ["O", 0.7033, 0.5708, 0.6313], ["O", 0.4813, 0.5156, 0.5548], ["Nb", 0.0905, 0.3983, 0.2877], ["La", 0.2609, 0.6635, 0.8649], ["O", 0.0292, 0.2671, 0.4116], ["O", 0.9675, 0.7866, 0.7784], ["O", 0.2852, 0.0702, 0.2506], ["Nb", 0.8567, 0.2567, 0.3945], ["O", 0.8576, 0.4272, 0.3891], ["La", 0.2922, 0.2367, 0.7334], ["O", 0.6044, 0.4569, 0.2318], ["O", 0.9017, 0.6703, 0.4457], ["Nb", 0.643, 0.1017, 0.5578], ["La", 0.9456, 0.2207, 0.6599], ["O", 0.8839, 0.6682, 0.3228], ["La", 0.0986, 0.1025, 0.3761], ["O", 0.0687, 0.7734, 0.6373], ["La", 0.7281, 0.7237, 0.3688], ["La", 0.3056, 0.8805, 0.6057], ["O", 0.7019, 0.9825, 0.5237], ["O", 0.0181, 0.4585, 0.237], ["O", 0.4509, 0.6445, 0.8865], ["O", 0.0879, 0.2198, 0.5917], ["O", 0.8685, 0.0395, 0.8283], ["La", 0.7961, 0.4581, 0.2794], ["O", 0.1168, 0.9243, 0.4229], ["O", 0.5296, 0.2235, 0.4338], ["La", 0.4959, 0.3394, 0.6069], ["La", 0.4246, 0.4371, 0.8535], ["O", 0.5287, 0.3039, 0.6996], ["Nb", 0.131, 0.6303, 0.5132], ["O", 0.2785, 0.6832, 0.5614], ["Nb", 0.6545, 0.2584, 0.737], ["O", 0.1237, 0.2442, 0.2867], ["La", 0.0575, 0.9811, 0.6095], ["O", 0.6187, 0.2671, 0.5468], ["La", 0.8587, 0.5627, 0.8134], ["La", 0.6147, 0.5869, 0.7198], ["Nb", 0.4761, 0.3247, 0.3871], ["O", 0.5446, 0.9525, 0.8815], ["O", 0.465, 0.9911, 0.5137], ["O", 0.0858, 0.4697, 0.6564], ["O", 0.7234, 0.2867, 0.8073], ["O", 0.5148, 0.6952, 0.6601], ["O", 0.92, 0.9449, 0.3222], ["O", 0.5576, 0.0108, 0.6198], ["O", 0.7915, 0.464, 0.7252], ["O", 0.5011, 0.9781, 0.2782], ["Nb", 0.957, 0.8488, 0.4793], ["Nb", 0.3534, 0.9989, 0.3062], ["O", 0.1702, 0.5314, 0.3429], ["O", 0.984, 0.496, 0.8782], ["O", 0.1491, 0.4392, 0.5089], ["O", 0.3407, 0.3735, 0.657], ["O", 0.3089, 0.0952, 0.582], ["O", 0.6894, 0.8194, 0.7507], ["La", 0.5497, 0.9333, 0.4385], ["O", 0.8957, 0.9867, 0.2171], ["O", 0.8674, 0.9683, 0.655], ["O", 0.3708, 0.9013, 0.3731], ["O", 0.3053, 0.2698, 0.4362], ["O", 0.5661, 0.3245, 0.3218], ["La", 0.6408, 0.8131, 0.8414], ["O", 0.0585, 0.2421, 0.7438], ["O", 0.3816, 0.4207, 0.3481], ["La", 0.9721, 0.193, 0.5142], ["O", 0.1899, 0.6421, 0.4432], ["O", 0.2979, 0.5166, 0.2497], ["O", 0.3389, 0.2046, 0.8201], ["O", 0.7866, 0.2264, 0.4645], ["La", 0.4787, 0.1206, 0.8521], ["O", 0.8948, 0.2773, 0.3132], ["O", 0.7347, 0.1667, 0.7041], ["O", 0.5779, 0.3492, 0.8878], ["O", 0.4858, 0.0806, 0.7582], ["O", 0.3194, 0.1296, 0.3499], ["O", 0.6083, 0.4986, 0.4176], ["O", 0.0769, 0.0406, 0.5081], ["O", 0.1454, 0.0117, 0.7019], ["O", 0.8325, 0.2271, 0.5794], ["La", 0.1946, 0.8491, 0.7514], ["La", 0.9676, 0.2762, 0.8253], ["La", 0.3138, 0.0801, 0.4881], ["O", 0.8744, 0.7916, 0.5467], ["H", 0.642, 0.5185, 0.2017], ["H", 0.8984, 0.0107, 0.1804], ["H", 0.2853, 0.5357, 0.2134], ["H", 0.9412, 0.6267, 0.1878], ["H", 0.1727, 0.9042, 0.8628], ["H", 0.5734, 0.9629, 0.9179], ["H", 0.6324, 0.3873, 0.9193], ["H", 0.9471, 0.4725, 0.9135]]}, "structure_after_r2scan": {"lattice_angstrom": [[10.97, 0.0, 0.0], [-5.485, 9.5, 0.0], [0.0, 0.0, 25.356]], "sites_fractional": [["W", 0.2355, 0.6475, 0.0535], ["S", 0.9007, 0.3125, 0.9916], ["S", 0.8999, 0.3124, 0.1155], ["W", 0.4009, 0.98, 0.0542], ["S", 0.0689, 0.6482, 0.9918], ["S", 0.0694, 0.6475, 0.115], ["W", 0.2342, 0.1471, 0.0544], ["S", 0.9005, 0.8128, 0.9918], ["S", 0.9025, 0.8153, 0.1154], ["W", 0.4012, 0.4808, 0.0545], ["S", 0.0685, 0.1474, 0.9918], ["S", 0.0675, 0.1477, 0.1152], ["W", 0.5674, 0.8127, 0.0534], ["S", 0.2351, 0.4801, 0.9918], ["S", 0.2337, 0.4807, 0.1158], ["W", 0.5673, 0.3141, 0.0544], ["S", 0.2352, 0.9816, 0.9919], ["S", 0.234, 0.9795, 0.1161], ["W", 0.7352, 0.6468, 0.0547], ["S", 0.3997, 0.3138, 0.9932], ["S", 0.4003, 0.3135, 0.1169], ["W", 0.9009, 0.9803, 0.0535], ["S", 0.5688, 0.6457, 0.9923], ["S", 0.5682, 0.6479, 0.1164], ["W", 0.7332, 0.1464, 0.0533], ["S", 0.4013, 0.814, 0.9916], ["S", 0.4016, 0.8133, 0.1159], ["W", 0.9017, 0.4802, 0.0537], ["S", 0.5661, 0.1484, 0.9924], ["S", 0.5678, 0.1467, 0.1161], ["W", 0.0683, 0.814, 0.0536], ["S", 0.7344, 0.4804, 0.9925], ["S", 0.7358, 0.4793, 0.1159], ["W", 0.0676, 0.314, 0.0537], ["S", 0.7342, 0.9792, 0.9915], ["S", 0.7332, 0.9801, 0.1149], ["La", 0.7713, 0.0325, 0.2819], ["O", 0.4835, 0.7247, 0.4013], ["O", 0.6297, 0.8022, 0.3008], ["La", 0.9102, 0.5654, 0.6358], ["La", 0.3581, 0.3211, 0.2649], ["O", 0.7182, 0.0782, 0.3716], ["O", 0.4103, 0.778, 0.7939], ["O", 0.9346, 0.533, 0.5355], ["O", 0.3069, 0.7946, 0.6892], ["O", 0.6522, 0.5944, 0.8219], ["O", 0.1323, 0.8186, 0.5185], ["La", 0.2535, 0.4729, 0.5927], ["O", 0.9013, 0.644, 0.2134], ["La", 0.4058, 0.7404, 0.3137], ["O", 0.1818, 0.8269, 0.2942], ["O", 0.0945, 0.6132, 0.7797], ["La", 0.2389, 0.5584, 0.7298], ["La", 0.9187, 0.9729, 0.7503], ["La", 0.0767, 0.7207, 0.3798], ["O", 0.2197, 0.8834, 0.8498], ["O", 0.3954, 0.4857, 0.7639], ["La", 0.2824, 0.4948, 0.4261], ["O", 0.8556, 0.917, 0.4394], ["La", 0.5447, 0.9064, 0.7119], ["La", 0.7331, 0.434, 0.4731], ["O", 0.1817, 0.4307, 0.8418], ["La", 0.6461, 0.7424, 0.5886], ["La", 0.0018, 0.8665, 0.2545], ["O", 0.6982, 0.5818, 0.6327], ["O", 0.4752, 0.5239, 0.5554], ["Nb", 0.0847, 0.4107, 0.2847], ["La", 0.2406, 0.6594, 0.8629], ["O", 0.0226, 0.2775, 0.4105], ["O", 0.9489, 0.784, 0.7701], ["O", 0.2735, 0.0722, 0.2469], ["Nb", 0.8509, 0.2667, 0.3921], ["O", 0.8494, 0.4373, 0.3872], ["La", 0.2833, 0.2462, 0.7335], ["O", 0.594, 0.4673, 0.2306], ["O", 0.8889, 0.6818, 0.4437], ["Nb", 0.6327, 0.1121, 0.5571], ["La", 0.9268, 0.2294, 0.6596], ["O", 0.875, 0.6769, 0.3218], ["La", 0.0903, 0.1063, 0.3807], ["O", 0.0675, 0.787, 0.6405], ["La", 0.7262, 0.7396, 0.3732], ["La", 0.2997, 0.8876, 0.6056], ["O", 0.696, 0.9956, 0.524], ["O", 0.0151, 0.4712, 0.2329], ["O", 0.4367, 0.651, 0.8922], ["O", 0.07, 0.2257, 0.5915], ["O", 0.8576, 0.0475, 0.8292], ["La", 0.7806, 0.4628, 0.2821], ["O", 0.119, 0.9335, 0.4244], ["O", 0.5181, 0.2213, 0.4298], ["La", 0.4916, 0.3514, 0.6083], ["La", 0.4136, 0.4419, 0.855], ["O", 0.5219, 0.3158, 0.7006], ["Nb", 0.1218, 0.6354, 0.5125], ["O", 0.2655, 0.6872, 0.5618], ["Nb", 0.6398, 0.2613, 0.7392], ["O", 0.1043, 0.2499, 0.2794], ["La", 0.0499, 0.9947, 0.6111], ["O", 0.5969, 0.2702, 0.5424], ["La", 0.8539, 0.5697, 0.8089], ["La", 0.6071, 0.5953, 0.7217], ["Nb", 0.4639, 0.3261, 0.386], ["O", 0.5603, 0.9869, 0.8858], ["O", 0.4524, 0.9921, 0.5148], ["O", 0.0786, 0.4778, 0.6543], ["O", 0.688, 0.2978, 0.8105], ["O", 0.5092, 0.7032, 0.6623], ["O", 0.9185, 0.9539, 0.3236], ["O", 0.5537, 0.03, 0.6212], ["O", 0.7916, 0.4581, 0.7224], ["O", 0.496, 0.9881, 0.2753], ["Nb", 0.9594, 0.858, 0.4816], ["Nb", 0.3464, 0.0059, 0.3031], ["O", 0.1643, 0.5413, 0.3414], ["O", 0.9608, 0.4948, 0.8787], ["O", 0.1356, 0.4466, 0.5065], ["O", 0.3323, 0.3857, 0.6575], ["O", 0.301, 0.1035, 0.5855], ["O", 0.6774, 0.8232, 0.7541], ["La", 0.5394, 0.9494, 0.4363], ["O", 0.8905, 0.9854, 0.2133], ["O", 0.8545, 0.9798, 0.6564], ["O", 0.3643, 0.9101, 0.3697], ["O", 0.3006, 0.2772, 0.4363], ["O", 0.5521, 0.325, 0.3194], ["La", 0.6223, 0.8212, 0.843], ["O", 0.0516, 0.2546, 0.7419], ["O", 0.3626, 0.4182, 0.3469], ["La", 0.9567, 0.195, 0.5127], ["O", 0.1888, 0.6575, 0.4427], ["O", 0.2942, 0.5264, 0.2491], ["O", 0.3171, 0.2076, 0.8214], ["O", 0.7754, 0.2328, 0.4614], ["La", 0.4498, 0.1119, 0.8494], ["O", 0.8858, 0.2918, 0.3107], ["O", 0.7286, 0.1638, 0.7159], ["O", 0.535, 0.3251, 0.8996], ["O", 0.464, 0.0815, 0.7558], ["O", 0.3057, 0.1345, 0.3459], ["O", 0.5978, 0.5015, 0.4146], ["O", 0.0746, 0.0538, 0.5087], ["O", 0.1322, 0.0222, 0.7029], ["O", 0.8201, 0.2438, 0.5781], ["La", 0.1824, 0.8557, 0.7468], ["La", 0.9556, 0.2815, 0.8216], ["La", 0.3118, 0.0953, 0.492], ["O", 0.8686, 0.8043, 0.5477], ["H", 0.6354, 0.5407, 0.2045], ["H", 0.9596, 0.0705, 0.1958], ["H", 0.2841, 0.5483, 0.213], ["H", 0.9663, 0.6111, 0.2043], ["H", 0.1452, 0.8985, 0.8623], ["H", 0.6165, 0.0173, 0.9175], ["H", 0.6361, 0.3814, 0.898], ["H", 0.9199, 0.4652, 0.9132]]}, "definitions": "The barrier for holes is the channel's valence edge less the insulator's, and that for electrons is the insulator's conduction edge less the channel's. By our own rule, the glass's valence edge passes over one filled level for every 20 anions, which in oxides usually puts it 0.2 to 0.7 eV under the highest, and with nitrogen can put it further. Its conduction edge passes over up to as many empty levels that are spread over fewer than ten atoms.", "run_times": ["r²SCAN and HSE06 on the channel in our DFT code, 2 runs (3 to 12 atoms): 22 to 28 s each on 16 vCPUs (AMD EPYC, Intel Xeon).", "melt, quench and vibrations of the glass with PET-MAD, 6 runs (92 atoms): 1,123 to 1,785 s each on 4 vCPUs (AMD EPYC, Intel Xeon).", "r²SCAN relaxation of the glass in our DFT code, 6 runs (92 atoms): 192 to 1,268 s each on 16 vCPUs (AMD EPYC, Intel Xeon).", "levels of the glass in our DFT code, once with HSE06 and twice with dielectric-dependent PBE0, 6 runs (92 atoms): 231 to 415 s each on 16 vCPUs (AMD EPYC, Intel Xeon).", "melt and quench of the film with PET-MAD, 16 runs (120 atoms): 794 to 2,094 s each on 4 vCPUs (AMD EPYC, Intel Xeon).", "relaxation of the sheet on the film with PET-MAD and D3, 16 runs (156 atoms): 284 to 570 s each on 4 vCPUs (AMD EPYC, Intel Xeon).", "r²SCAN+rVV10 relaxation of the stack in our DFT code, 16 runs (156 atoms): 83 to 172 s each on 16 vCPUs (AMD EPYC, Intel Xeon)."]}